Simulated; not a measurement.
{"formula": "CoRu3", "space_group": "P6_3/mmc", "property": "magnetic ground state among collinear orders", "method": {"name": "r²SCAN", "program": "dft", "known_error": "On metals of V to Ni other than oxides and halides in our tests, it told rightly whether a magnet has a net moment or is an antiferromagnet in 82 of 96, made strong magnets' net moments 14% too large on average, and gave moments to 13 of 22 that have no magnetic order. Its competing phases and elements may have used one too. Put on one zero, their energies agreed within 0.13 meV per atom in nine of ten, but about one magnetic run in fifty ended in another state."}, "notes": ["The moments are spins alone, and a site's is that within a sphere whose radius is about 0.4 of its atom's shortest bond.", "r²SCAN puts the magnetic metals Cr, Fe and Co too low in energy beside many of their compounds, so one that has been made can seem unstable, most of all where that element is among its competing phases.", "r²SCAN can give a metal moments that are too large, or that the real one lacks, and can choose the wrong order."], "caution": "Some of these results are doubtful; see the notes after them.", "values": {"magnetic_order": "antiferromagnetic", "kind_of_order_is_decided_in_this_method": true, "net_moment_μB_per_formula_unit": 0.0, "site_moments_μB": {"Co": [1.34, -1.34], "Ru": [0.07, -0.07, 0.04, -0.04]}, "list_of_orders": [{"order": "the ground state's order (spins opposed in 2/3 of the Co–Co pairs at 3.70 Å, 2/3 at 5.29 Å and none at 6.46 Å)", "energy_meV_per_magnetic_atom": -29}, {"order": "spins opposed in 2/3 of the Co–Co pairs at 3.70 Å, 2/3 at 5.29 Å and 1/3 at 6.46 Å", "energy_meV_per_magnetic_atom": -26}, {"order": "spins opposed in half of the Co–Co pairs at 3.70 Å, 2/3 at 5.29 Å and half at 6.46 Å", "energy_meV_per_magnetic_atom": -22}, {"order": "spins opposed in 1/3 of the Co–Co pairs at 3.70 Å, 2/3 at 5.29 Å and all at 6.46 Å", "energy_meV_per_magnetic_atom": -21}, {"order": "parallel spins (0.7 μB on Co)", "energy_meV_per_magnetic_atom": 0}, {"order": "spins opposed in all of the Co–Co pairs at 3.70 Å, none at 5.29 Å and all at 6.46 Å (0.5 μB on Co)", "energy_meV_per_magnetic_atom": 2.0}]}, "structure": {"cell": {"a": 5.31, "c": 4.185}, "sites": [["Co", "2c", "1/3", "2/3", 0.25], ["Ru", "6h", 0.8295, 0.659, 0.25]], "relaxed_in": "r²SCAN", "starting_structure": "a calculated one from the Open Quantum Materials Database"}, "ground_state": {"method": "r²SCAN", "program": "dft", "energy_above_hull_meV_per_atom": 128}, "notes_on_the_results": {"notes": ["By their coarse meshes of k-points, the list's energies can be several meV off.", "Spins are opposed in 2/3 of the Co–Co pairs at 3.71 Å and in none at 4.18 Å. The spins form alternating (110) layers, 2.7 Å apart.", "This is the lowest state found from nine collinear starts. The list's distances and energies, per Co, are from rougher runs with fewer k-points, on the structure relaxed from parallel spins. With the two compared states relaxed and with the full k-points, this state lies 36 meV per Co below parallel spins. The list leaves out further states, from −0.1 up."]}}